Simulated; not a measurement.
{"formula": "Li2YNpF8", "space_group": "I-4", "property": "magnetic ordering temperature, exchange couplings and magnons", "method": {"name": "r²SCAN+U (U = 1 eV on Np) fit to collinear orders' energies, with a classical Monte Carlo", "program": "The DFT code and UppASD 6.0.2", "known_error": "Our tests had too few crystals with such spins to give its error."}, "notes": ["These values belong to the calculated collinear order, which may well not be the real one, and another order would have others.", "The couplings are from the energies of collinear orders, with the relaxed crystal held. 6 runs were made, in cells of up to 24 atoms. The k-meshes have 36 to 40 points. The order's distortion, which is averaged out of the structure, is left out of these runs too. It lowers the calculated order, so the model can understate that order's stability and its ordering temperature.", "The remaining notes are on the crystal's structure and ground state.", "The ground state's moments on neptunium are the spins alone, without the orbital moments that spin–orbit coupling brings. The real moments on neptunium, and their order, may be quite different, or they may vanish.", "With spin–orbit coupling a gap in r²SCAN+U is usually too narrow, so it needn't be nearer the real one than the gap without.", "r²SCAN+U can choose the wrong magnetic order, or give one to a crystal that really has none."], "caution": "The crystal's structure or ground state is in some doubt; see the notes after the results.", "structure": {"cell": {"a": 5.23, "c": 11.136}, "sites": [["Li", "2a", 0, 0, 0], ["Li", "2c", 0, 0.5, 0.25], ["Y", "2b", 0, 0, 0.5], ["Np", "2d", 0, 0.5, 0.75], ["F", "8g", 0.1485, 0.2233, 0.3353], ["F", "8g", 0.1691, 0.7232, 0.9243]], "relaxed_in": "r²SCAN+U (U = 1 eV on Np)", "starting_structure": "a calculated one from the Alexandria database"}, "values": {"curie_temperature_K": null}, "ground_state": {"method": "r²SCAN+U", "program": "dft", "energy_above_hull_meV_per_atom": 31, "magnetic_order": "ferromagnetic", "kind_of_order_is_decided_in_this_method": false}, "notes_on_the_results": {"notes": ["Because of the f moments of Np, none of the figures below is given as a value.", "They are fitted to E = −Σ J e·e over pairs of unit vectors, so a positive J favours parallel spins. There are 3 couplings, out to 7.4 Å, which take in those of longer bonds. They have as many terms as there are energies, so nothing tests the fit. The spins are Np 4.0 μB, by the orders' net moments. Spin–orbit coupling is left out, and the functional describes the f moments of Np badly, so what follows may be far from the truth.", "No coupling reaches 0.01 meV, so its spins are as good as free, and there are no values.", "The remaining notes are on the crystal's structure and ground state.", "The magnetic order is undecided, since the lowest states are too close to rank with confidence.", "An order of the f orbitals strains the crystal by up to 0.8% and shifts atoms by up to 0.04 Å, which is averaged out in the structure that is given."]}, "run_times": {"this_property": ["r²SCAN+U single point, 4 runs (24 atoms, spin-polarised): from 32 s (36 k-points) to 85 s (40 k-points) on 16 vCPUs (Intel Xeon), summing to 3.9 min.", "r²SCAN+U single point, 2 runs (24 atoms, 36 k-points, spin-polarised): 89 s to 4.2 min each on 4 vCPUs (Intel Xeon).", "Together these used 85 vCPU-minutes."]}}